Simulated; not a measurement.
{"material": "amorphous SiO₂/largely crystalline HfO₂ with an oxide layer of 75% Ti and 25% Be", "family": "dipole layers between amorphous silica and largely crystalline hafnia", "design": {"dopant": "Ti", "codopant": "Be", "share": 25}, "added_cations_1e14_per_cm2": {"Be": 1.81, "Ti": 5.44}, "method": "Learned potentials made this structure. NEP89 quenched the two films, and PET-MAD relaxed them, and then, with every mass set to 25 u, melted the middle of the stack at 5000 K, held it at 3200 K for 4.5 ps, cooled it to 1400 K in 9 ps and then to 100 K, and relaxed it. r²SCAN in our DFT code at 500 eV (PAW, Γ point, dipole correction) then relaxed it for up to 12 steps, towards 0.12 eV/Å. Atoms tagged 0 stayed where the potentials put them, and those tagged 2 moved as one body. The undoped stacks' and crystalline oxides' values were calculated beforehand in our DFT code, with the same PAW files. A threshold shift is the vacuum step of a blank, which is the same stack with a layer of HfO₂, less this stack's.", "check_against_measurements": {"summary": "This method missed its check against measured shifts twice. At first, against the stack with no layer, only three of La, Al, Y, Mg and Sc had the right sign, where four were asked. The blank was brought in after that, and Ti, Ta, Sr and three lanthanides were tried, the last with Y standing in for them in the melt. Differences between layers were then 0.32 V off (root mean square), where 0.25 was allowed and predicting no change gives 0.44. Against the blank, ten of the 11 shifts were too negative, and two of the three measured as positive weren't reproduced. The most negative shift was about twice the largest reported for it, and for the four new elements with negative measured shifts, differences were no better than predicting none. So the check supports a large change's direction, and not its size. Most measured doses are unknown, and two values are inferred from abstracts. The other elements, and the gap, thickness and energy, are unchecked.", "properties": {"threshold shift": {"bar": "missed, with differences between layers 0.32 V off, where 0.25 was allowed and predicting no change gives 0.44, and two of three measured positive shifts not reproduced", "least_change_taken_as_resolved": "0.75 V"}}}, "limits": "There is no silicon channel, gate metal or fixed charge, and the layer was put at the interface by hand. The potentials have no explicit long-range electrostatics. PET-MAD's energies favour large dipoles more than r²SCAN's do, so it probably exaggerates differences between layers. The slab's free faces can set its gap. The melt's height is fixed by an assumed volume for each oxide, which the added thickness mostly repeats.", "zero_of_the_shifts": "The blank only adds HfO₂ to HfO₂, which should shift nothing, yet its vacuum step lies 0.26 ± 0.05 V from that of the stack with no layer, for an unknown cause. So the zero of these shifts is unsure by about that much, and those from the blank were mostly more negative than the measured ones. This layer's mean shift is negative from the blank and positive from the stack with no layer, so the calculation doesn't show which way it moves a threshold.", "cells": 126, "threshold_shift_V": {"mean": -0.066, "standard_error": 0.066}, "added_thickness_angstrom": {"mean": 2.109, "standard_error": 0.019}, "slab_gap_r2SCAN_plus_HSE06_opening_eV": {"mean": 4.239, "standard_error": 0.051}, "energy_per_cation_from_crystalline_oxide_eV": {"mean": 0.239, "standard_error": 0.031}, "single_cells_shifts_V": [0.73, -0.02, -0.43, -0.87, -1.45, 0.33, 0.4, -0.7, -0.31, 0.15, -0.53, -1.63, -0.76, -0.93, 0.38, 0.87, -0.74, -1.06, 0.8, -0.28, -0.48, 0.31, 0.25, 1.78, -0.18, 0.03, -0.26, 0.42, 0.23, 0.82, -0.84, -0.59, -1.22, 0.17, 0.51, -0.65, -0.72, -0.27, 0.69, -0.44, -0.2, 0.81, 0.83, -0.31, -0.45, 0.16, 0.61, 1.55, 0.37, -1.52, 0.04, 0.51, -0.29, -0.16, 0.82, 0.49, -0.61, 0.12, 0.02, -0.53, 0.05, -0.39, -0.14, 0.87, 0.88, 0.3, -0.01, -0.2, 0.58, -0.23, 0.55, 2.74, 0.64, 0.74, 0.34, -2.2, -0.4, -1.02, -0.83, -0.16, 0.03, -0.62, -0.53, -0.36, 0.09, -0.87, 0.03, 0.8, -1.18, 0.02, 0.57, -0.78, 0.33, 0.89, -1.02, 0.03, -0.09, 0.52, -1.09, -0.15, 0.38, -0.41, -0.69, 1.26, -0.99, -0.51, -0.41, 0.22, -0.98, -0.67, -0.7, -0.45, -0.09, -0.06, -0.11, 0.61, -0.55, 0.37, -0.71, 0.64, 0.12, 2.25, -0.54, -0.72, 0.03, -0.02], "report": "Means over 126 cells, each ± its standard error. Learned potentials melted, quenched and relaxed them, and r²SCAN relaxed their middles further.\nLeft out: 2 because the gap was under 0.2 eV.\nThreshold shift from the blank: −0.07 ± 0.07 V. Single cells scatter by 0.74 V, with quartiles of −0.55, −0.09 and +0.38 V.\nThat is a dipole of −0.02 ± 0.02 D for each added cation, counted positive where the hafnia's side is positive.\nFrom the stack with no layer, the shift would be +0.20 ± 0.07 V. The check against measurements didn't settle which zero is better. The two zeros give opposite signs here.\nFormal ionic charges on the same atoms, with no electronic screening, would give −0.56 ± 0.30 V from the blank.\nIn 4 of the cells, HSE06 at fixed atoms moves the shift by −0.02 ± 0.01 V. That isn't included.\nNo measured shift was compared for Be.\nMeasured with Ti alone, in other stacks: about +0.25 V for 1 nm of its oxide (Maeng et al., Applied Physics Letters 96, 082905, 2010).\nBe: effective coordination number 3.2, with Be–O bonds of 1.58 Å. Of its oxygens, 46% also bind Si and 48% Hf. Its depths have a standard deviation of 2.1 Å.\nTi: effective coordination number 4.3, with Ti–O bonds of 1.87 Å. Of its oxygens, 33% also bind Si and 58% Hf. Its depths have a standard deviation of 1.7 Å.\nAgainst the stack with no layer, Si–O–Si bridges change by −2.1 ± 0.2 a cell, and oxygens on just one Si by +4.3 ± 0.4. Against the blank, whose HfO₂ itself opens about two bridges, they change by −0.1 ± 0.2 and +0.3 ± 0.3.\nThickness added to the stack with no layer: +2.11 ± 0.02 Å. The melt was held 2.03 Å taller, by an assumed 28.0 Å³ for each added cation with its oxygen, so this thickness mostly repeats an input.\nGap of the whole slab: 4.24 ± 0.05 eV, against 5.09 in the blank. It is r²SCAN's mean of 2.98 eV, plus the 1.26 eV that HSE06 adds in 4 of the cells.\nIn r²SCAN the highest filled state lies 94% on O, with 32% in the two unmelted outer layers. In r²SCAN the lowest empty state lies 77% on Ti, 20% on O, with 0% in the two unmelted outer layers. A state's shares are as our DFT code divides it among the atoms, and another division would give other shares.\nEnergy to take in a cation from BeO (space group 186, relaxed in r²SCAN in VASP) and TiO₂ (space group 136, relaxed in r²SCAN in VASP): +0.24 ± 0.03 eV. It includes what the fast quench leaves in the glass.\nr²SCAN's root mean square force on the melted atoms was 0.16 eV/Å before it relaxed them. The largest force left in a cell has a median of 0.10 eV/Å, and is at most 1.00.", "run_times": ["melt and quench of 2 cells with the learned potential PET-MAD, 64 runs (166 atoms): 2,324 to 5,666 s each on 4 vCPUs (AMD EPYC, Intel Xeon).", "r²SCAN relaxation in our DFT code, 128 runs (166 atoms): 115 to 806 s each on 16 vCPUs (AMD EPYC, Intel Xeon).", "HSE06 single point in our DFT code, 4 runs (166 atoms): 637 to 804 s each on 16 vCPUs (AMD EPYC, Intel Xeon)."]}